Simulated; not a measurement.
{"film": "amorphous InGaZnO₄ of low density (5.53 g/cm³)", "defect": "an oxygen vacancy", "method": "Plane-wave PAW DFT in VASP 6.6.1, with the potentials In_d, Ga_d_GW, Zn, O and H, at 450 eV, in a periodic amorphous cell of about 72 metal atoms, made self-consistent at the one k-point (¼, ¼, ¼). Each run begins with a rough one in PBEsol, which in a charged cell gives a BRMIX warning, as it starts from neutral atoms. Every run is a single point at a structure that r²SCAN relaxed in our DFT code, in a cell that a learned potential had quenched. A defect's structure is a minimum from a search about one site. It needn't be the lowest there, nor its charge the stable one. The cell has one defect for about 100 O, and a uniform background cancels any charge. Its O are matched to the perfect film's by the least movement, which also names any vacant site, and a distance from the defect is from the nearest of that site and its H. r²SCAN and LAK are meta-GGAs, and HSE06 is a screened hybrid. A hyperfine coupling, as ESR or ENDOR sees it, is between the cell's one unpaired electron and a nucleus, with the atoms at rest, scalar relativity and no spin–orbit coupling. It has an isotropic (Fermi contact) part and a dipolar one, and its principal values include both. The core's polarisation is included for O, and left out for the metals. The nuclear g-factors are 5.586 for ¹H, −0.758 for ¹⁷O, 1.231 for ¹¹⁵In, 1.344 for ⁶⁹Ga and 0.350 for ⁶⁷Zn, from PySCF's table. An atom's spin is that within its own sphere, so the atoms' spins add up to less than one, and H's small sphere holds only about 37% of a neutral H atom's. The spread is the share of the atoms over which the spin lies, by the participation ratio of their spins' sizes. The pattern's standard deviation is that in field of all the ESR lines together, resolved splittings included, from the couplings of all the cell's In, Ga and H, taken as those isotopes, over all directions, at a g of 2 and in a much greater field. It isn't one line's width, and where one nucleus gives most of it, ESR may see separate lines. In, Ga and Zn count as bonded to O within 2.65, 2.35 and 2.5 Å, and to H within 2.45, 2.2 and 2.25, and H to O within 1.3.", "film's_making": "The film is modelled by 8 cubic, periodic and stoichiometric cells of 168 atoms, with no surface and no hydrogen of their own. A learned potential cooled each from a melt, at 10 K/ps from 1,900 to 700 K, in a swollen box that it then released, which left it less dense, with wider voids. r²SCAN relaxed the cells to zero pressure, though a cube keeps a shear stress of about 1 GPa, and aged them: it put a vacancy (neutral, and +2) or a proton at each O, or a hydride beside each metal atom, relaxed, undid that and relaxed again, and kept any form that was over 0.04 eV lower with no O–O or metal–metal bond. A wider search can still find lower ones. A sputtered or ALD film isn't made so, and its structure may differ.", "known_errors": "Such a form is almost never the stable one, and many sites have none. Of about 2,100, 99% lay over the mean of the two neighbouring charges in HSE06, and a neutral H atom by 1.7 to 3.2 eV. In eight small radicals in r²SCAN, each element's largest principal values were on average within 3% of those of PySCF with all electrons. In another, whose spin lies in a p orbital of O, r²SCAN's isotropic part there was 50% too large, and HSE06's 4%. At a Zn with spin in its d shell, the core's term that is left out can exceed the isotropic coupling. In six defects' cells in r²SCAN, four k-points moved the largest isotropic coupling by at most 3%, though in three the gap closed, so a larger cell, which wasn't tried, might not hold the electron so. LAK's and HSE06's values are at r²SCAN's structure, and would differ at their own. No second code has repeated a film.", "lab_check": "Against the largest principal values at ten nuclei, of interstitial Zn in ZnSe, H in CaF₂, muonium in MgO and the radicals ZnH, GaO and InO, HSE06's median miss was 5%, with eight within 30%, which passes our bars of 15% and three quarters. r²SCAN's was 5%, and LAK's 6%. But the only Ga and In among them, in GaO and InO, were 46 and 68% too small in HSE06, 30 and 44% in r²SCAN, and 10 and 12% in LAK. We found no measured coupling of a vacancy, or in a film.", "series": "Hyperfine couplings: oxygen vacancies in amorphous InGaZnO₄ of low density (5.53 g/cm³)", "cell": {"name": "cell 1, site 158, from a later search", "atoms_with_no_defect": "In24 Ga24 Zn24 O96", "side_Å": 13.11, "film's_density_g/cm³": 5.53}, "charge": "+1", "metals_about_the_vacant_site_in_the_perfect_film": "In2Ga", "atoms_within_4_Å_of_the_defect_or_described_below,_by_their_numbers_in_this_cell,_xyz_in_Å": "the vacant site: 0.00 0.00 0.00; Ga 38: -0.90 -1.14 1.03; In 17: 0.81 -0.46 -2.22; O 100: 1.92 1.13 -1.38; O 125: -1.14 0.31 -2.45; O 138: 0.21 -2.63 0.94; O 136: -2.50 -1.64 0.18; In 23: 2.49 1.56 0.62; O 132: -1.87 -0.41 2.45; O 83: 2.34 -1.71 -1.20; Zn 55: 2.16 -1.99 1.13; O 149: 1.66 1.45 2.56; O 124: 3.28 -0.38 0.83; In 11: -3.01 -0.41 -1.57; O 153: 0.07 -2.60 -2.28; O 122: 1.17 3.39 0.82; O 109: 1.51 -1.70 3.17; In 13: -3.31 -3.60 0.69; In 20: -1.84 1.30 -4.21", "about_this_form": ["In r²SCAN this form's highest filled level lies over the conduction edge or within 0.6 eV of it, so in a larger cell the band may take its electrons."], "electrons": "one more than O²⁻, OH⁻, H⁻ and H₂ need", "spin's_spread": {"r²SCAN": 0.034, "LAK": 0.034, "HSE06": 0.028}, "atom_with_the_most_spin_in_its_sphere": {"r²SCAN": "Ga 38", "LAK": "Ga 38", "HSE06": "Ga 38"}, "nuclei,_which_are_any_H_and_the_atoms_with_the_most_spin_or_contact_density": [{"nucleus": "⁶⁹Ga of atom 38", "neighbours": "O at 1.86, 1.86 and 1.89 Å; nearest metal Zn at 3.18 Å", "from_the_defect_Å": 1.78, "in_the_perfect_film": "O at 1.82, 1.86, 1.86 and 1.88 Å; nearest metal Zn at 3.19 Å", "moved_from_there_Å": 0.05, "spin_in_s,_p_and_d": {"r²SCAN": "0.119 0.096 0.008", "LAK": "0.123 0.094 0.006", "HSE06": "0.126 0.099 0.011"}, "isotropic_coupling_MHz": {"r²SCAN": 2323, "LAK": 2435, "HSE06": 2448}, "principal_values_MHz": {"r²SCAN": [2261, 2264, 2446], "LAK": [2369, 2371, 2566], "HSE06": [2382, 2385, 2577]}}, {"nucleus": "¹⁷O of atom 138", "neighbours_(and_how_many_O_each_metal_has)": "Ga at 1.86 Å (3 O), Zn at 2.04 Å (5 O), Zn at 2.05 Å (4 O), Zn at 2.06 Å (5 O)", "from_the_defect_Å": 2.8, "in_the_perfect_film": "Ga at 1.86 Å (4 O), Zn at 2.00 Å (4 O), Zn at 2.02 Å (5 O), Zn at 2.08 Å (5 O)", "moved_from_there_Å": 0.08, "spin_in_s,_p_and_d": {"r²SCAN": "0.009 0.064 0.000", "LAK": "0.009 0.069 0.000", "HSE06": "0.010 0.065 0.000"}, "isotropic_coupling_MHz": {"r²SCAN": -82, "LAK": -84, "HSE06": -87}, "principal_values_MHz": {"r²SCAN": [-68, -69, -107], "LAK": [-71, -71, -109], "HSE06": [-74, -74, -115]}}, {"nucleus": "¹⁷O of atom 132", "neighbours_(and_how_many_O_each_metal_has)": "Ga at 1.85 Å (4 O), Ga at 1.86 Å (3 O), In at 2.22 Å (5 O)", "from_the_defect_Å": 3.1, "in_the_perfect_film": "Ga at 1.84 Å (4 O), Ga at 1.86 Å (4 O), In at 2.23 Å (6 O)", "moved_from_there_Å": 0.04, "spin_in_s,_p_and_d": {"r²SCAN": "0.008 0.029 0.000", "LAK": "0.009 0.035 0.000", "HSE06": "0.009 0.029 0.000"}, "isotropic_coupling_MHz": {"r²SCAN": -78.1, "LAK": -81.0, "HSE06": -81.6}, "principal_values_MHz": {"r²SCAN": [-71.7, -72.0, -90.6], "LAK": [-74.1, -74.4, -94.5], "HSE06": [-75.1, -75.3, -94.5]}}, {"nucleus": "¹¹⁵In of atom 17", "neighbours": "O at 2.11, 2.11, 2.22, 2.23 and 2.26 Å; nearest metal Ga at 2.95 Å", "from_the_defect_Å": 2.41, "in_the_perfect_film": "O at 2.10, 2.19, 2.20, 2.25, 2.27 and 2.38 Å; nearest metal Ga at 2.98 Å", "moved_from_there_Å": 0.22, "spin_in_s,_p_and_d": {"r²SCAN": "0.007 0.002 0.002", "LAK": "0.006 0.001 0.002", "HSE06": "0.008 0.003 0.002"}, "isotropic_coupling_MHz": {"r²SCAN": 225, "LAK": 167, "HSE06": 227}, "principal_values_MHz": {"r²SCAN": [221, 221, 234], "LAK": [163, 163, 177], "HSE06": [221, 222, 238]}}, {"nucleus": "¹¹⁵In of atom 13", "neighbours": "O at 2.13, 2.14, 2.18, 2.23, 2.24 and 2.26 Å; nearest metal Ga at 3.04 Å", "from_the_defect_Å": 4.94, "in_the_perfect_film": "O at 2.12, 2.13, 2.15, 2.25, 2.26 and 2.29 Å; nearest metal Ga at 3.04 Å", "moved_from_there_Å": 0.01, "spin_in_s,_p_and_d": {"r²SCAN": "0.005 0.002 0.001", "LAK": "0.004 0.002 0.001", "HSE06": "0.005 0.003 0.001"}, "isotropic_coupling_MHz": {"r²SCAN": 141, "LAK": 120, "HSE06": 133}, "principal_values_MHz": {"r²SCAN": [137, 138, 147], "LAK": [116, 117, 127], "HSE06": [130, 130, 140]}}, {"nucleus": "¹¹⁵In of atom 20", "neighbours": "O at 2.10, 2.11, 2.12, 2.14 and 2.35 Å; nearest metal Zn at 2.99 Å", "from_the_defect_Å": 4.77, "in_the_perfect_film": "O at 2.09, 2.09, 2.12, 2.13 and 2.29 Å; nearest metal Zn at 3.00 Å", "moved_from_there_Å": 0.07, "spin_in_s,_p_and_d": {"r²SCAN": "0.005 0.002 0.000", "LAK": "0.004 0.002 0.000", "HSE06": "0.004 0.002 0.000"}, "isotropic_coupling_MHz": {"r²SCAN": 140, "LAK": 118, "HSE06": 118}, "principal_values_MHz": {"r²SCAN": [137, 138, 143], "LAK": [115, 115, 122], "HSE06": [116, 116, 122]}}], "ESR_pattern's_standard_deviation_mT": {"whole": {"r²SCAN": 100.1, "LAK": 101.7, "HSE06": 103.7}, "without_the_nucleus_that_adds_most": {"r²SCAN": 37.3, "LAK": 29.6, "HSE06": 34.3}}, "run_times": ["r²SCAN single point with spin, and hyperfine couplings, in VASP (167 atoms): 2,549 s on 16 vCPUs (AMD EPYC).", "LAK single point with spin, and hyperfine couplings, in VASP (167 atoms): 2,266 s on 16 vCPUs (Intel Xeon).", "HSE06 single point with spin, and hyperfine couplings, in VASP (167 atoms): 3,286 s on 32 vCPUs (Intel Xeon)."]}